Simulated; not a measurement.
{"formula": "U(PO4)Cl", "space_group": "Cmcm", "property": "effective masses", "method": {"name": "r²SCAN+U without spin–orbit coupling or phonons, as the bare bands' conductivity masses, averaged over each edge's carriers at 300 K", "program": "The DFT code and BoltzTraP2 26.3.1"}, "notes": ["A carrier's mass is the harmonic mean over directions.", "The distance to the next band is the least at one k-point, among the states within 0.1 eV of the edge.", "The masses are averaged over magnetic domains.", "A density-of-states mass is that of one band with both spins which would hold as many carriers.", "The moments are held in their order, which a real crystal may have lost at 300 K. Another order, even of nearly the same energy, can halve or double a heavy mass.", "Values are capped at 50 mₑ. A heavier mass is only rough, and the interpolation's noise can make it far too light.", "These masses can depend strongly on the U, and with the same U two codes differed by a quarter in one of our tests. Real carriers in such a crystal may hop as small polarons, which are left out.", "In reality an actinide's 5f bands are much changed by spin–orbit coupling and by correlation, which are left out, so the figures for any edge that is made of them are only a rough guide.", "Coordinates of k are in the reciprocal axes of the conventional cell.", "The remaining notes are on the crystal's structure and ground state.", "The ground state's moments on uranium are the spins alone, without the orbital moments that spin–orbit coupling brings. The real moments on uranium, and their order, may be quite different, or they may vanish.", "An order of f orbitals can distort a crystal far more here than it really does.", "In our tests on UO₂, CeO₂ and CeF₃, the gap in r²SCAN+U was about 1 to 3 eV too narrow (against the measured gaps in Chen and Kaltsoyannis, J. Phys. Chem. C 126, 11426, 2022; Lukens et al., Chemical Science, 2023; and Itoh et al., Journal of Luminescence, 2009).", "With spin–orbit coupling a gap in r²SCAN+U is usually too narrow, so it needn't be nearer the real one than the gap without.", "r²SCAN+U can choose the wrong magnetic order, or give one to a crystal that really has none."], "caution": "Some of these results are doubtful; see the notes after them.", "values": {"electron_mass_mₑ": 7.3, "electron_masses_by_direction_mₑ": {"along a": 3.0, "along c": 16, "along b": "over 50"}, "electron_density_of_states_mass_mₑ": 6.7, "effective_density_of_conduction_states_at_300_K_per_cm3": 4.4e+20, "conduction_bottom_at": "Γ", "distance_to_the_next_conduction_band_of_its_spin_eV": 0.0, "distance_to_the_conduction_bottom_of_the_other_spin_eV": 0.96, "hole_mass_mₑ": 7.3, "hole_masses_by_direction_mₑ": {"along a": 5.2, "along c": 7.8, "along b": 11}, "hole_density_of_states_mass_mₑ": 7.0, "effective_density_of_valence_states_at_300_K_per_cm3": 4.7e+20, "valence_top_at": "near k = (0.21, 0, 0.32)", "distance_to_the_next_valence_band_of_its_spin_eV": 0.02, "distance_to_the_valence_top_of_the_other_spin_eV": 1.0}, "structure": {"cell": {"a": 5.257, "b": 11.809, "c": 7.02}, "sites": [["U", "4c", 0, 0.0933, 0.25], ["P", "4c", 0, 0.8127, 0.25], ["O", "8f", 0, 0.1046, 0.5775], ["O", "8g", 0.2381, 0.7402, 0.25], ["Cl", "4c", 0, 0.5059, 0.25]], "relaxed_in": "r²SCAN+U (U = 1 eV on uranium)", "starting_structure": "a calculated one from the Open Quantum Materials Database"}, "ground_state": {"method": "r²SCAN+U", "program": "dft", "energy_above_hull_meV_per_atom": 0, "magnetic_order": "ferromagnetic", "kind_of_order_is_decided_in_this_method": false}, "notes_on_the_results": {"notes": ["Electrons, whose edge lies at Γ: 3.02 mₑ along a, 15.8 along c and 60 along b, with a harmonic mean of 7.30. Their density-of-states mass, that of one band with both spins which would hold as many carriers as all their valleys do, is 6.74 mₑ. At the edge's own wavevector, the next band of its spin lies 0.14 eV higher. Among the states within 0.1 eV of the edge, that vertical distance falls to zero. The other spin's edge lies about 0.96 eV higher.", "The gap of these bands, 1.62 eV, is well under HSE06's, 3.11, so their edges may be other states than the real ones, or have other shapes.", "The remaining notes are on the crystal's structure and ground state.", "The magnetic order is undecided, since the lowest states are too close to rank with confidence.", "The gap depends on the order: in r²SCAN+U and on the same k-points, another state, with opposed spins and no net moment, has a gap that is 0.14 eV wider.", "An order of the f orbitals strains the crystal by up to 1.1% and shifts atoms by up to 0.06 Å, which is averaged out in the structure that is given."], "on_the_method": {"known_error": "We have no test on magnets or on bands as narrow as its electrons' and holes', whose masses depend strongly on the functional and the U, and whose real carriers often hop as small polarons."}}, "run_times": {"this_property": ["r²SCAN+U single point with band energies, 6 runs (14 atoms, 192 k-points, spin-polarised): from 39 s (bands at 78 k-points) to 79 s (bands at 288 k-points) on 16 vCPUs (AMD EPYC), summing to 5.4 min.", "BoltzTraP2, band interpolation and Boltzmann transport (14 atoms, 8 bands, 475 irreducible k-points): 7 s on 4 vCPUs (Intel Xeon).", "Together these used 86 vCPU-minutes."]}}